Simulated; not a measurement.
{"formula": "Na3Mg2MoO6", "space_group": "C2/m", "property": "orbital make-up of the electronic states", "method": {"name": "r²SCAN+U (U = 2.7 eV on Mo), with Löwdin's projections of the states", "program": "our DFT code", "known_error": "In our tests on eleven compounds of Cr to Ni, VASP's U, which acts on other orbitals than our DFT code's, gave the d states 1 to 9 points more of the valence edge, in one made the lowest empty state another band's, and moved the d states' centre up by up to 0.4 eV and the anion's p down by up to 0.6 in the five where those were compared, while another choice of orbitals often changes a share by 10 to 60% of itself."}, "notes": ["Our DFT code projects the states on free atoms' orbitals, made orthogonal by Löwdin's method, and our own script averages over energy, so counts and shares are approximate.", "A shell's centre is the mean energy of the middle 80% of its filled states, over all its element's atoms, and its marks are the means around their 10% and 90% points. Its count includes its share of the bonds, so a formally empty shell has one too.", "What a shell has below the lowest energy that is counted, as in the 2s bands of N, O and F, is left out, so its count can be short.", "Energies are from the valence-band top, and states are counted down to −12 eV. A shell may have gaps between its marks, so its centre is a mean and needn't be a level. Weight in a distant band can pull a mark far out, and the centre too.", "The U lowers the filled states of the shell that it acts on and raises the empty ones, so these figures depend on its size.", "The shares of the highest filled and the lowest empty state are means over any states that are degenerate with them. Those within 0.3 eV can differ, since a flatter band nearby can outweigh that state.", "The rest of the states lies in shells that aren't named, such as most elements' outer s, or in no orbital, as between the atoms. Most metals' empty p shells aren't projected on, so their neighbours' counts and shares take in part of that weight.", "The remaining notes are on the crystal's structure and ground state.", "The gap in r²SCAN+U may be too narrow, but a U on Mo or W can also open a gap in a crystal that is really a metal.", "r²SCAN+U can choose the wrong magnetic order, or give one to a crystal that really has none.", "A U can give moments to a compound with one d electron that really has none, as it does the metal SrVO₃, and VO₂, whose ions really pair."], "caution": "The crystal's structure or ground state is in some doubt; see the notes after the results.", "values": {"filled_shells": {"Mo 4d": {"electrons_per_atom": 3.5, "centre_eV": -4.77, "lower_mark_eV": -6.0, "upper_mark_eV": -0.8}, "O 2p": {"electrons_per_atom": 5.2, "centre_eV": -3.26, "lower_mark_eV": -5.4, "upper_mark_eV": -1.9}}, "shares_within_0.3_eV_of_the_valence_band_top_percent": {"O 2p": 47, "Mo 4d": 47, "the rest": 6}, "shares_within_0.3_eV_of_the_conduction_band_bottom_percent": {"Mo 4d": 66, "O 2p": 28, "the rest": 7}, "shares_of_the_highest_filled_state_percent": {"O 2p": 50, "Mo 4d": 44, "the rest": 6}, "shares_of_the_lowest_empty_state_percent": {"Mo 4d": 67, "O 2p": 24, "the rest": 9}}, "structure": {"cell": {"a": 5.252, "b": 9.266, "c": 5.607, "beta": 108.03}, "sites": [["Na", "2a", 0, 0, 0], ["Na", "4g", 0, 0.3266, 0], ["Mg", "4h", 0, 0.1709, 0.5], ["Mo", "2d", 0, 0.5, 0.5], ["O", "4i", 0.2575, 0, 0.6977], ["O", "8j", 0.2291, 0.3397, 0.7053]], "relaxed_in": "r²SCAN+U (U = 2.7 eV on Mo)", "starting_structure": "a calculated one from the Alexandria database"}, "ground_state": {"method": "r²SCAN+U", "program": "our DFT code", "energy_above_hull_meV_per_atom": 12, "magnetic_order": "antiferromagnetic"}, "notes_on_the_results": {"notes": ["The remaining notes are on the crystal's structure and ground state.", "The electrons with a U may settle in several states, and this is the lowest that a search found in this cell."]}, "run_times": {"this_property": ["Our DFT code, r²SCAN+U single point with density of states (24 atoms, 108 k-points, 864-point k-mesh for the density of states, spin-polarised): 63 s on 16 vCPUs (Intel Xeon)."]}}